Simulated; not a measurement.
{"material": "amorphous SiO₂/largely crystalline HfO₂ with an oxide layer of Pb", "family": "dipole layers between amorphous silica and largely crystalline hafnia", "design": {"dopant": "Pb", "codopant": null, "share": 50}, "added_cations_1e14_per_cm2": {"Pb": 7.26}, "method": "Learned potentials made this structure. NEP89 quenched the two films, and PET-MAD relaxed them, and then, with every mass set to 25 u, melted the middle of the stack at 5000 K, held it at 3200 K for 4.5 ps, cooled it to 1400 K in 9 ps and then to 100 K, and relaxed it. r²SCAN at 500 eV (PAW, Γ point, dipole correction) then relaxed it for up to 12 steps, towards 0.12 eV/Å. Atoms tagged 0 stayed where the potentials put them, and those tagged 2 moved as one body. The undoped stacks' and crystalline oxides' values were calculated beforehand in the DFT code, with the same PAW files. A threshold shift is the vacuum step of a blank, which is the same stack with a layer of HfO₂, less this stack's.", "check_against_measurements": "This method missed its check: for six elements, differences between mean shifts were 0.32 V off, where 0.25 was allowed and predicting no change gives 0.44. That supports a large change's direction, and not its size. The other quantities are unchecked. No measured shift was compared for Pb.", "limits": "There is no silicon channel, gate metal or fixed charge, and the layer was put at the interface by hand. The potentials have no explicit long-range electrostatics. PET-MAD's energies favour large dipoles more than r²SCAN's do, so it probably exaggerates differences between layers. The slab's free faces can set its gap. The melt's height is fixed by an assumed volume for each oxide, which the added thickness mostly repeats.", "note": "This is one small glass. Its step scatters from glass to glass by 0.6 to 1.2 V, depending on the layer, so only the mean of many is a prediction. A state's shares are as the DFT code divides it among the atoms, and another division would give other shares.", "zero_of_the_shifts": "The blank only adds HfO₂ to HfO₂, which should shift nothing, yet its vacuum step lies 0.26 ± 0.05 V from that of the stack with no layer, for an unknown cause. So the zero of these shifts is unsure by about that much, and those from the blank were mostly more negative than the measured ones.", "threshold_shift_of_all_cells_V": {"mean": -0.876, "standard_error": 0.071, "cells": 128, "mean_from_the_stack_with_no_layer": -0.611}, "r2SCAN": {"vacuum_step_hafnia_less_silica_eV": -0.388, "slab_gap_eV": 3.219, "highest_filled_state_shares": {"O": 0.71, "Si": 0.0, "Hf": 0.05, "Pb": 0.24}, "lowest_empty_state_shares": {"O": 0.41, "Si": 0.03, "Hf": 0.02, "Pb": 0.54}, "threshold_shift_V": -1.615, "largest_force_left_eV_per_angstrom": 0.288, "dopants": {"Pb": {"effective_coordination_number": 3.4, "oxygen_bond_angstrom": 2.348, "share_of_its_oxygens_on_Si": 0.55, "share_of_its_oxygens_on_Hf": 0.59}}, "Si_O_Si_bridges": 41, "oxygens_on_one_Si": 14, "O_O_bonds": 0}, "structure_from_the_learned_potentials": {"cell_angstrom": [10.5, 10.5, 30.0], "elements": "O O Si O Si Si Si O O O O Si O O O O O O O Si O Si O Si O Si Si O O Si O Si O O O O O Si O O Si O Si Si O O Si O O O O Si Si O O O Si O Si O O O O O O O O Si O Si Si O Hf O O Hf O Hf O O Hf O Hf O O O O O Hf Hf O O Hf O O O O Hf O O Hf O O O O O O O Hf Hf O O O O Hf O Hf O Hf Hf O O Hf Hf Hf O O Hf O O Hf O Hf O O O O Hf O Hf O O O O Pb Pb O O Pb Pb Pb O O O Pb O O Pb O Pb", "tags": "0111000110110110100101010110110110111100010001011111101100011000100111012211111112222121122112112121121111221221212222211222112122222111221121211111111111111111", "positions_angstrom": [[1.367, 3.552, 9.082], [6.472, 3.575, 15.102], [6.843, 4.93, 9.605], [5.888, 1.764, 13.336], [2.68, 0.043, 7.287], [1.785, 3.06, 7.586], [7.221, 2.867, 5.971], [4.903, 10.106, 12.288], [9.175, 5.154, 12.064], [1.906, 1.447, 7.519], [6.521, 1.051, 10.808], [4.085, 8.723, 12.273], [5.672, 4.278, 8.674], [7.678, 1.267, 15.096], [4.451, 4.746, 12.27], [3.459, 10.0, 8.633], [9.353, 9.641, 14.253], [0.466, 3.497, 6.661], [2.461, 7.602, 8.612], [9.629, 3.692, 17.506], [6.526, 1.433, 5.57], [2.76, 6.362, 16.272], [8.234, 2.994, 7.323], [7.695, 10.493, 10.435], [9.153, 5.465, 6.593], [5.54, 5.956, 12.13], [0.133, 10.422, 10.448], [6.089, 9.77, 6.804], [9.177, 0.588, 10.145], [5.377, 1.117, 11.958], [8.081, 5.749, 8.911], [9.151, 9.194, 12.758], [1.194, 1.172, 10.476], [5.876, 3.805, 6.184], [3.857, 5.187, 16.136], [9.043, 7.556, 12.737], [6.079, 5.977, 10.604], [1.068, 2.814, 10.511], [10.291, 7.312, 7.906], [7.688, 7.738, 7.381], [4.943, 3.433, 7.494], [8.227, 2.904, 13.0], [8.811, 6.591, 7.714], [9.366, 3.856, 6.441], [3.839, 0.305, 6.139], [3.602, 8.423, 10.751], [5.399, 0.698, 6.536], [3.075, 3.156, 13.88], [6.854, 5.837, 13.102], [4.932, 7.373, 12.612], [2.835, 8.806, 13.272], [8.469, 6.11, 13.165], [8.707, 3.663, 11.629], [5.242, 8.067, 8.594], [7.51, 3.77, 10.548], [0.42, 3.624, 16.549], [3.756, 8.474, 9.165], [8.5, 3.417, 5.051], [6.584, 8.789, 7.971], [2.08, 3.574, 11.537], [8.929, 5.696, 14.649], [1.533, 9.385, 6.99], [3.312, 3.668, 7.284], [7.314, 9.8, 9.02], [4.186, 2.138, 11.545], [0.505, 9.265, 9.383], [5.182, 1.82, 7.726], [7.125, 2.428, 14.135], [10.051, 3.049, 11.015], [3.494, 3.392, 12.349], [1.046, 8.33, 8.169], [0.003, 9.618, 11.878], [8.496, 9.612, 23.414], [4.998, 0.548, 24.942], [1.31, 4.12, 21.24], [1.543, 0.041, 19.466], [1.489, 9.322, 21.22], [7.111, 1.076, 17.077], [8.587, 9.301, 21.287], [10.18, 6.437, 19.313], [10.265, 2.565, 20.847], [10.243, 5.48, 23.133], [1.491, 4.361, 23.418], [3.246, 0.224, 23.13], [3.244, 5.472, 23.124], [10.291, 1.125, 19.301], [10.246, 0.23, 23.122], [8.558, 4.071, 21.269], [1.406, 5.206, 19.456], [6.746, 6.948, 24.515], [1.494, 0.546, 24.943], [1.76, 6.782, 20.664], [4.992, 0.072, 19.429], [1.491, 2.988, 24.893], [10.212, 3.828, 19.093], [8.494, 6.796, 21.177], [4.99, 2.99, 24.896], [8.407, 5.39, 19.646], [3.243, 2.946, 22.936], [5.032, 1.543, 20.846], [6.736, 2.732, 20.796], [8.493, 5.8, 24.949], [8.487, 10.256, 17.408], [2.974, 3.983, 19.234], [3.36, 9.196, 19.225], [1.536, 1.557, 21.04], [10.244, 8.203, 22.936], [6.744, 8.201, 22.932], [6.737, 7.917, 20.782], [10.245, 6.95, 24.521], [4.995, 5.799, 24.938], [4.98, 4.014, 21.25], [10.246, 2.954, 22.935], [6.882, 1.344, 19.1], [3.246, 6.945, 24.511], [3.245, 8.198, 22.928], [10.246, 1.696, 24.516], [6.746, 0.229, 23.125], [6.746, 1.694, 24.52], [3.275, 2.682, 20.748], [5.278, 0.25, 17.329], [8.496, 0.547, 24.942], [1.495, 9.612, 23.414], [3.245, 1.695, 24.521], [10.265, 7.839, 20.875], [1.65, 6.258, 14.998], [8.494, 8.242, 24.888], [3.336, 8.077, 20.872], [4.994, 8.24, 24.886], [8.497, 2.988, 24.89], [4.994, 4.357, 23.418], [6.746, 5.476, 23.126], [8.495, 4.364, 23.42], [8.63, 2.479, 17.258], [7.028, 6.705, 19.129], [10.187, 9.074, 19.306], [1.497, 8.24, 24.887], [4.996, 9.611, 23.414], [4.978, 9.386, 21.295], [8.554, 0.006, 19.634], [1.497, 5.799, 24.944], [8.479, 1.523, 21.048], [6.74, 2.95, 22.939], [4.921, 6.878, 20.744], [3.263, 9.905, 16.14], [7.088, 5.625, 16.037], [1.869, 6.225, 17.663], [3.194, 1.222, 19.169], [10.053, 0.63, 15.853], [5.031, 5.345, 19.049], [0.549, 4.283, 14.493], [6.748, 9.375, 19.435], [7.876, 9.616, 11.807], [3.479, 7.786, 16.238], [4.132, 3.089, 15.822], [8.762, 5.078, 17.463], [1.317, 9.941, 17.397], [10.491, 7.924, 17.357], [6.897, 4.008, 19.278], [1.444, 7.211, 12.917]]}, "structure_after_r2SCAN": {"cell_angstrom": [10.5, 10.5, 30.0], "elements": "O O Si O Si Si Si O O O O Si O O O O O O O Si O Si O Si O Si Si O O Si O Si O O O O O Si O O Si O Si Si O O Si O O O O Si Si O O O Si O Si O O O O O O O O Si O Si Si O Hf O O Hf O Hf O O Hf O Hf O O O O O Hf Hf O O Hf O O O O Hf O O Hf O O O O O O O Hf Hf O O O O Hf O Hf O Hf Hf O O Hf Hf Hf O O Hf O O Hf O Hf O O O O Hf O Hf O O O O Pb Pb O O Pb Pb Pb O O O Pb O O Pb O Pb", "tags": "0111000110110110100101010110110110111100010001011111101100011000100111012211111112222121122112112121121111221221212222211222112122222111221121211111111111111111", "positions_angstrom": [[1.367, 3.552, 9.082], [6.892, 3.093, 15.323], [6.854, 4.921, 9.613], [6.026, 1.732, 13.28], [2.68, 0.043, 7.287], [1.785, 3.06, 7.586], [7.221, 2.867, 5.971], [5.023, 10.094, 12.156], [9.225, 5.206, 11.97], [1.906, 1.447, 7.519], [6.547, 1.145, 10.675], [4.158, 8.73, 12.238], [5.672, 4.278, 8.674], [8.09, 0.884, 14.673], [4.486, 4.745, 12.275], [3.459, 10.0, 8.633], [9.912, 9.135, 14.107], [0.466, 3.497, 6.661], [2.461, 7.602, 8.612], [10.345, 3.426, 17.151], [6.526, 1.433, 5.57], [3.412, 6.268, 16.027], [8.234, 2.994, 7.323], [7.746, 10.598, 10.379], [9.153, 5.465, 6.593], [5.582, 5.944, 12.143], [0.154, 10.493, 10.359], [6.089, 9.77, 6.804], [9.218, 0.656, 9.976], [5.471, 1.125, 11.895], [8.081, 5.749, 8.911], [9.214, 9.18, 12.646], [1.257, 1.192, 10.418], [5.876, 3.805, 6.184], [4.42, 5.05, 15.71], [8.733, 7.643, 12.342], [6.092, 5.965, 10.601], [1.124, 2.824, 10.512], [10.291, 7.312, 7.906], [7.688, 7.738, 7.381], [4.943, 3.433, 7.494], [8.353, 2.908, 12.939], [8.811, 6.591, 7.714], [9.366, 3.856, 6.441], [3.839, 0.305, 6.139], [3.598, 8.414, 10.746], [5.399, 0.698, 6.536], [3.151, 3.097, 13.868], [6.898, 5.732, 13.088], [5.02, 7.394, 12.582], [2.97, 8.923, 13.297], [8.489, 6.194, 13.025], [8.777, 3.704, 11.592], [5.242, 8.067, 8.594], [7.56, 3.766, 10.52], [1.203, 3.429, 16.272], [3.756, 8.474, 9.165], [8.5, 3.417, 5.051], [6.584, 8.789, 7.971], [2.156, 3.556, 11.528], [9.105, 6.008, 14.484], [1.533, 9.385, 6.99], [3.312, 3.668, 7.284], [7.314, 9.8, 9.02], [4.266, 2.143, 11.53], [0.505, 9.265, 9.383], [5.182, 1.82, 7.726], [7.384, 2.187, 14.047], [10.118, 3.062, 10.999], [3.577, 3.379, 12.338], [1.046, 8.33, 8.169], [0.017, 9.722, 11.78], [9.163, 9.276, 23.052], [5.665, 0.212, 24.579], [2.002, 3.786, 20.872], [2.209, -0.259, 19.12], [2.145, 9.004, 20.86], [7.746, 0.863, 16.703], [9.246, 8.974, 20.912], [10.839, 6.133, 18.965], [10.924, 2.243, 20.494], [10.91, 5.144, 22.77], [2.158, 4.025, 23.056], [3.913, -0.112, 22.767], [3.911, 5.136, 22.761], [10.95, 0.837, 18.93], [10.913, -0.107, 22.759], [9.232, 3.742, 20.911], [2.064, 4.912, 19.122], [7.413, 6.612, 24.152], [2.161, 0.21, 24.58], [2.418, 6.463, 20.351], [5.651, -0.229, 19.07], [2.158, 2.652, 24.53], [10.863, 3.527, 18.754], [9.153, 6.468, 20.831], [5.658, 2.654, 24.534], [9.075, 5.074, 19.307], [3.91, 2.61, 22.574], [5.694, 1.237, 20.482], [7.415, 2.405, 20.432], [9.16, 5.464, 24.586], [9.128, 10.02, 17.055], [3.602, 3.654, 18.813], [3.996, 8.924, 18.88], [2.2, 1.224, 20.677], [10.911, 7.867, 22.573], [7.412, 7.865, 22.569], [7.404, 7.616, 20.417], [10.912, 6.614, 24.158], [5.662, 5.462, 24.575], [5.628, 3.711, 20.852], [10.913, 2.617, 22.572], [7.57, 1.069, 18.749], [3.913, 6.609, 24.149], [3.912, 7.861, 22.565], [10.913, 1.36, 24.154], [7.414, -0.107, 22.762], [7.413, 1.358, 24.157], [3.921, 2.368, 20.372], [5.94, 0.016, 16.99], [9.163, 0.21, 24.58], [2.162, 9.275, 23.051], [3.912, 1.359, 24.158], [10.923, 7.533, 20.526], [2.158, 6.269, 14.901], [9.161, 7.906, 24.525], [3.987, 7.776, 20.516], [5.661, 7.904, 24.523], [9.164, 2.652, 24.528], [5.661, 4.021, 23.055], [7.413, 5.14, 22.764], [9.162, 4.027, 23.057], [9.413, 2.18, 16.799], [7.7, 6.399, 18.76], [10.854, 8.774, 18.949], [2.164, 7.904, 24.524], [5.663, 9.275, 23.051], [5.643, 9.072, 20.924], [9.21, -0.292, 19.264], [2.164, 5.463, 24.581], [9.147, 1.195, 20.705], [7.407, 2.614, 22.576], [5.582, 6.582, 20.385], [3.946, 9.718, 15.782], [7.502, 5.374, 15.986], [2.592, 6.071, 17.454], [3.85, 0.941, 18.793], [10.813, 0.36, 15.698], [5.675, 5.012, 18.774], [1.102, 4.286, 14.258], [7.41, 9.077, 19.065], [7.968, 9.948, 11.879], [4.233, 7.632, 16.042], [4.337, 2.918, 15.904], [9.462, 4.797, 17.104], [1.933, 9.716, 17.018], [11.061, 7.566, 17.028], [7.576, 3.699, 18.918], [1.23, 7.606, 13.212]]}, "run_times": ["melt and quench of 2 cells with the learned potential PET-MAD, 64 runs (160 atoms): 1,930 to 5,071 s each on 4 vCPUs (AMD EPYC, Intel Xeon).", "r²SCAN relaxation, 128 runs (160 atoms): 90 to 915 s each on 16 vCPUs (AMD EPYC, Intel Xeon).", "HSE06 single point, 4 runs (160 atoms): 415 to 471 s each on 16 vCPUs (AMD EPYC)."]}